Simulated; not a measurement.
{"formula": "AuIn4S3", "space_group": "Pmmn", "property": "surface energy and work function", "of": {"face": "(0 1 0)", "terminations": ["half a plane of In, with S at 0.32 Å beneath it as cut", "half a plane of In, with AuIn2S at 1.54 Å beneath it as cut"]}, "method": {"name": "r²SCAN+rVV10 on a slab", "program": "dft", "known_error": "In our r²SCAN tests, work functions were 0.2 eV too low on average and up to 0.7 (37 faces of 16 crystals), and five elements' mean surface energies within 21% of measurement; compounds' are untested."}, "notes": ["The surface stress is rough: in our test on one face of a metal, it went from 0.8 to 1.9 N/m with the mesh and the thickness.", "The cut leaves half of one plane on each side, and a face that ends in a whole plane can have very different values.", "The cut breaks 8.1 In–S (2.55 to 2.79 Å), 1.0 Au–In (2.75 Å) and 1.0 In–In (3.07 Å) bonds per nm², besides 2.0 In–S (3.23 Å) contacts, for the two new faces together.", "The slab's two sides differ, so its energy and stress are their means, and any pair of numbers is in the order of the terminations.", "The slab is bare and stoichiometric. A learned potential (PET-OMat) chose its cut and starting positions, from which r²SCAN+rVV10 relaxed it, with its middle held. A reconstruction may have been missed, and no other thickness was tried.", "The values leave out spin–orbit coupling."], "caution": "Some of these results are doubtful; see the notes after them.", "structure": {"origin_choice": 2, "cell": {"a": 5.536, "b": 7.83, "c": 8.949}, "sites": [["Au", "2a", 0.25, 0.25, 0.096], ["In", "2a", 0.25, 0.25, 0.7995], ["In", "2b", 0.25, 0.75, 0.9258], ["In", "4e", 0.25, 0.0537, 0.3513], ["S", "2b", 0.25, 0.75, 0.2447], ["S", "4e", 0.25, 0.5127, 0.6306]], "relaxed_in": "r²SCAN+rVV10", "starting_structure": "a calculated one from the Alexandria database", "slab": {"atoms": 64, "thickness_A": 15.7, "surface_cell": {"a": 8.95, "b": 11.07, "gamma": 90.0}}}, "values": {"mean_surface_energy_J_per_m2": 0.48, "work_function_eV": [4.91, 4.08], "mean_tensile_surface_stress_averaged_over_directions_N_per_m": 0.6, "outer_atoms_move_out_from_slab_middle_A": [{"In": -1.05}, {"In": -0.37}]}, "ground_state": {"method": "r²SCAN+rVV10", "program": "dft", "energy_above_hull_meV_per_atom": 122, "magnetic_order": "none"}, "notes_on_the_results": {"notes": ["Relaxing moves In atoms by up to 1.7 Å, so the values are of a face that has rearranged, and may no longer end as it was cut.", "Another cut of this face, which the learned potential puts about as low or lower, wasn't calculated to the end or failed a check.", "The remaining notes are on the crystal's structure and ground state.", "The crystal's relaxation began in space group Pmn2_1 with 16 atoms in the primitive cell, and ended within 0.03 Å of the higher symmetry of space group Pmmn."]}, "run_times": {"this_property": ["The learned potential PET-OMat, first guess at the structure, which DFT may not use (16 atoms): 10 s on 4 vCPUs (AMD EPYC).", "The learned potential PET-OMat, screening and relaxations of candidate slabs, 3 runs (at most 112 atoms): from 82 s (1 face) to 7.5 min (12 faces) on 16 vCPUs (AMD EPYC), summing to 11 min.", "r²SCAN+rVV10 relaxation in a fixed cell, 5 runs (cell with vacuum): from 39 s (32 atoms, 25 k-points, 5 steps) to 8.8 min (64 atoms, 20 k-points, 10 steps) on 16 vCPUs (Intel Xeon), summing to 13 min.", "r²SCAN+rVV10 single point, 9 runs: from 28 s (16 atoms, 630 k-points) to 2.8 min (64 atoms, 35 k-points, cell with vacuum) on 16 vCPUs (Intel Xeon), summing to 10 min.", "Together these used 9.0 vCPU-hours.", "These runs were for 5 cuts of its faces together."]}}